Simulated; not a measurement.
{"formula": "InGaAl2Cl8", "space_group": "P-3m1", "property": "orbital make-up of the electronic states", "method": {"name": "r²SCAN+rVV10, with Löwdin's projections of the states", "program": "our DFT code", "known_error": "In our tests on 61 crystals, our DFT code and VASP agreed within 0.05 eV on a centre and 1 point on a share nine times in ten, but another choice of orbitals often changes a share by 10 to 60% of itself, and typically moves a centre by 0.1 eV, or by 0.3 for an early metal's d and 0.7 for a metal's p."}, "notes": ["Our DFT code projects the states on free atoms' orbitals, made orthogonal by Löwdin's method, and our own script averages over energy, so counts and shares are approximate.", "A shell's centre is the mean energy of the middle 80% of its filled states, over all its element's atoms, and its marks are the means around their 10% and 90% points. Its count includes its share of the bonds, so a formally empty shell has one too.", "Energies are from the valence-band top, and states are counted down to −17 eV. A shell may have gaps between its marks, so its centre is a mean and needn't be a level. Weight in a distant band can pull a mark far out, and the centre too.", "The shares of the highest filled and the lowest empty state are means over any states that are degenerate with them. Those within 0.3 eV can differ, since a flatter band nearby can outweigh that state.", "These states are calculated without spin–orbit coupling, which would split In 5p.", "The remaining notes are on the crystal's structure and ground state.", "The gap of a halide in r²SCAN+rVV10 is typically 25 to 35% too narrow, by our tests."], "caution": "Some of these results are doubtful; see the notes after them.", "values": {"filled_shells": {"In 5s": {"electrons_per_atom": 2.0, "centre_eV": -1.39, "lower_mark_eV": -3.8, "upper_mark_eV": 0.0}, "In 5p": {"electrons_per_atom": 0.6, "centre_eV": null, "lower_mark_eV": null, "upper_mark_eV": -2.0}, "Ga 4s": {"electrons_per_atom": 1.9, "centre_eV": -2.6, "lower_mark_eV": -5.5, "upper_mark_eV": -0.7}, "Ga 4p": {"electrons_per_atom": 0.7, "centre_eV": null, "lower_mark_eV": null, "upper_mark_eV": -1.9}, "Al 3p": {"electrons_per_atom": 1.4, "centre_eV": null, "lower_mark_eV": null, "upper_mark_eV": -2.5}, "Cl 3p": {"electrons_per_atom": 5.5, "centre_eV": -2.32, "lower_mark_eV": -4.3, "upper_mark_eV": -1.2}}, "shares_within_0.3_eV_of_the_valence_band_top_percent": {"In 5s": 52, "Cl 3p": 42, "Ga 4s": 4, "the rest": 1}, "shares_within_0.3_eV_of_the_conduction_band_bottom_percent": {"Ga 4p": 61, "In 5p": 14, "Cl 3p": 5, "Al 3p": 1, "the rest": 19}, "shares_of_the_highest_filled_state_percent": {"In 5s": 48, "Cl 3p": 45, "Ga 4s": 6, "the rest": 1}, "shares_of_the_lowest_empty_state_percent": {"Ga 4p": 46, "Cl 3p": 5, "In 5p": 4, "Al 3p": 1, "the rest": 44}}, "structure": {"cell": {"a": 7.05, "c": 9.342}, "sites": [["In", "1a", 0, 0, 0], ["Ga", "1b", 0, 0, 0.5], ["Al", "2d", "1/3", "2/3", 0.1857], ["Cl", "2d", "1/3", "2/3", 0.9585], ["Cl", "6i", 0.1686, 0.8314, 0.2679]], "relaxed_in": "r²SCAN+rVV10", "starting_structure": "a calculated one from the Alexandria database"}, "ground_state": {"method": "r²SCAN+rVV10", "program": "our DFT code", "energy_above_hull_meV_per_atom": 76, "magnetic_order": "none"}, "notes_on_the_results": {"notes": ["Part of In 5p lies far down, among the s bands, which pull its lower mark down to −15.0 eV, and can pull its centre too, which comes out at −4.59 eV, so neither is given as a value.", "Part of Ga 4p lies far down, among the s bands, which pull its lower mark down to −14.9 eV, and can pull its centre too, which comes out at −5.39 eV, so neither is given as a value.", "Part of Al 3p lies far down, among the s bands, which pull its lower mark down to −14.7 eV, and can pull its centre too, which comes out at −7.94 eV, so neither is given as a value.", "The rest of the states lies in shells that aren't named, such as most elements' outer s, or in no orbital, as between the atoms. At the lowest empty state it is so large that the named shells are a poor description."]}, "run_times": {"this_property": ["Our DFT code, r²SCAN+rVV10 single point with density of states (12 atoms, 48 k-points, 486-point k-mesh for the density of states): 23 s on 16 vCPUs (Intel Xeon)."]}}